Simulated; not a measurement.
{"formula": "Sc4FeRh5", "space_group": "P4/mmm", "property": "altermagnetism and spin splitting", "method": {"name": "r²SCAN", "program": "dft", "known_error": "Its classing of a given order agreed with a second analysis for all 137 antiferromagnets in our tests, so it is as sure as the calculated order and structure."}, "notes": ["The remaining notes are on the crystal's structure and ground state.", "r²SCAN puts the magnetic metals Cr, Fe and Co too low in energy beside many of their compounds, so one that has been made can seem unstable, most of all where that element is among its competing phases.", "r²SCAN can give a metal moments that are too large, or that the real one lacks, and can choose the wrong order."], "values": {"is_altermagnet": false, "largest_spin_moment_within_a_sphere_μB": 3.52}, "structure": {"cell": {"a": 3.177, "c": 15.749}, "sites": [["Sc", "2g", 0, 0, 0.1916], ["Sc", "2g", 0, 0, 0.3971], ["Fe", "1a", 0, 0, 0], ["Rh", "1d", 0.5, 0.5, 0.5], ["Rh", "2h", 0.5, 0.5, 0.0894], ["Rh", "2h", 0.5, 0.5, 0.2949]], "relaxed_in": "r²SCAN", "starting_structure": "a calculated one from the Alexandria database"}, "ground_state": {"method": "r²SCAN", "program": "dft", "energy_above_hull_meV_per_atom": 28, "magnetic_order": "antiferromagnetic"}, "notes_on_the_results": {"notes": ["In the calculated order, spins are parallel out to 14.21 Å, and opposed in all of the Fe–Fe pairs at 15.75 Å and in none at 15.88 Å. The real crystal's pattern can be another.", "It isn't an altermagnet, since a translation takes one spin's atoms to the other's, which makes the two spins' bands the same at every k-point. None of the orders that were searched is one."]}}